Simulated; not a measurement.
{"formula": "Dy(HCO2)3", "space_group": "R3m", "property": "elastic stiffness", "method": {"name": "r²SCAN, from the stresses under strains of about 1% with the atoms relaxed, at 0 K", "program": "our DFT code", "known_error": "In our tests of r²SCAN on semiconductors and insulators without moments, the bulk modulus was typically 6% from the measured one (167 crystals), and the shear modulus 4%, mostly too high (57)."}, "notes": ["The constants are the independent ones, in Voigt's notation, with x along a and y in the plane of a and b.", "The first three moduli are a polycrystal's, as Hill's means of Reuss's and Voigt's bounds, and they give the sound speeds and the Debye temperature. The hydrostatic bulk modulus is a single crystal's, in the limit of zero pressure. The minimum conductivity is Cahill's estimate of what vibrations alone would carry in the same solid fully disordered, at high temperature, and isn't the crystal's.", "Cahill's estimate counts every atom, as if the stiff vibrations within a molecule carried heat like the rest, so it may be far too high.", "An elastically stable crystal can still have unstable vibrations.", "With 4f held in the core, any softening from those electrons' order or their response to a strain is left out. In our tests on 19 such crystals of trivalent lanthanides, eight of them elements, the bulk modulus was typically 4% from the measured one.", "The remaining notes are on the crystal's structure and ground state.", "Dy is calculated as trivalent, with its 4f electrons held in the core, so their moment and levels are left out. Its PAW file is pslibrary's, regenerated with an added f projector that was set by agreement with VASP.", "The gap in r²SCAN is usually too narrow, but the 4f levels that are left out, above all Pr's and Tb's, can really lie inside a wide gap, and make the real one narrower still."], "values": {"bulk_modulus_GPa": 94.6, "shear_modulus_GPa": 39.2, "young_modulus_GPa": 103, "poisson_ratio": 0.32, "elastically_stable": true, "elastic_constants_GPa": {"C11": 157, "C12": 83.3, "C13": 57.4, "C33": 146, "C44": 38.5, "C14": -8.3}, "density_g_per_cm3": 4.05, "hydrostatic_bulk_modulus_GPa": 94.1, "bulk_modulus_bounds_GPa": [94.1, 95.2], "shear_modulus_bounds_GPa": [38.1, 40.3], "universal_anisotropy_index": 0.3, "bulk_over_shear_modulus": 2.42, "young_moduli_along_x_y_z_GPa": [104, 104, 118], "linear_compressibilities_along_x_y_z_per_TPa": [3.1, 3.1, 4.42], "longitudinal_sound_speed_km_per_s": 6.02, "transverse_sound_speed_km_per_s": 3.11, "mean_sound_speed_km_per_s": 3.48, "debye_temperature_K": 492, "minimum_lattice_thermal_conductivity_W_per_m_K": 1.5}, "structure": {"cell": {"a": 10.342, "c": 3.951}, "sites": [["Dy", "3a", 0, 0, 0], ["H", "9b", 0.1614, 0.8386, 0.4769], ["C", "9b", 0.1796, 0.8204, 0.2125], ["O", "9b", 0.1313, 0.8687, 0.9836], ["O", "9b", 0.2494, 0.7506, 0.1604]], "relaxed_in": "r²SCAN", "starting_structure": "a calculated one from the Open Quantum Materials Database"}, "ground_state": {"method": "r²SCAN", "program": "our DFT code", "energy_above_hull_meV_per_atom": 129, "magnetic_order_without_4f_moments": "none"}, "run_times": {"this_property": ["Our DFT code, r²SCAN relaxation in a fixed cell for the elastic constants, 4 runs (13 atoms, 200 k-points): from 12 s (5 steps) to 18 s (6 steps) on 16 vCPUs (AMD EPYC), summing to 59 s.", "Our DFT code, r²SCAN relaxation in a fixed cell for the elastic constants (13 atoms, 200 k-points, 2 steps): 13 s on 4 vCPUs (AMD EPYC).", "Together these used 17 vCPU-minutes."]}}